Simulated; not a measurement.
{"step": "Ti(CH3NCH2)(N(CH3)2)2(Cp)* → Ti(N(CH3)2)2(Cp)* + CH3NCH2*", "abbreviations": {"Cp": "cyclopentadienyl, C5H5"}, "face": "C54-TiSi₂(111)", "about": "Part of a network of reactions for the thermal atomic layer deposition of TiSi2 on itself. The slab was cut from the crystal at rev-vdW-DF2's lattice (a = 4.805, b = 8.267, c = 8.541 Å), and is 6.9 Å thick, with its lowest 42% of atoms held and Si outermost. In rev-vdW-DF2 it had the lowest surface energy of 26 endings of 9 low-index faces that aren't polar, each in its smallest cell, at chemical potentials midway between those of the film's equilibria with its two neighbouring solids. In rev-vdW-DF2's tests of this slab with Cl, CO and an adatom, a finer k-mesh than the energies' moved an energy of adsorption by up to 0.01 eV (1.1%), a wider cell (where the site was the same) by 0.006 eV (0.5%), and more held layers by 0.04 eV (3.5%), where the percentages are of those energies' mean size. The film is taken to be this form of the crystal, though it may grow in another, or be amorphous.", "method": "Plane-wave PAW DFT in our DFT code. rev-vdW-DF2 made the structures and vibrations, from starts that learned potentials proposed, and r²SCAN+rVV10, optB88-vdW and RPBE are single points on those structures. optB88-vdW is close kin to rev-vdW-DF2, so their agreement shows little, and RPBE has no dispersion, so it binds large fragments too weakly. A star marks what is adsorbed. Each fragment is alone in its cell on a clean face, where a film that grows is crowded and rough. Energies are electronic, with no zero-point energy unless they say so. The slab is Ti32Si64, with its lowest 40 atoms held, in a cell of 1.82 nm² by 27.5 Å, with a dipole correction. Its k-mesh is 2×2 shifted for structures and 2×2 shifted for energies, which are extrapolated from a Gaussian smearing of 0.2 eV. Each energy had a search for lower electronic states. rev-vdW-DF2's also tested for a magnet, and the other methods have spin only where it found one. Wavenumbers are with the slab held still, so by the reduced mass the stretch of a bond to one of its atoms is too low, by up to about half where that atom is much the lighter. Reactants and products are each at their lowest found, and apart, from runs that aren't among those timed here. Atoms count as bonded within 1.22 times the sum of their covalent radii plus 0.1 Å, and hollows of different stacking aren't told apart.", "search": "The learned potential PET-MAD began 18 scans and 40 guesses with the bonds half made, and refined the lowest, which it also tried at 24 other places. Another learned potential climbed from 32 copies of the lowest tops. DFT tried 3 of the lowest paths, and a lower one may exist. Moves between sites and conformers are taken to be faster than the step. One calculator jumped between all these structures, which is the likely cause of any warning on its trajectory's energy.", "known_errors": ["Against 15 barriers of small molecules on Ru, Rh, Ir and NiAl, derived from measurements (three are those of functionals that match molecular beams, one of them RPBE), the mean absolute error was 0.41 eV (46% of the mean size) in rev-vdW-DF2, 0.50 (55%) in r²SCAN+rVV10, 0.35 (39%) in optB88-vdW and 0.16 (18%) in RPBE. On average rev-vdW-DF2 put the 7 from the gas 0.56 eV (77%) too low, the 5 splittings on the surface 0.29 eV (31%) too low and the 3 recombinations 0.28 eV (22%) too high. In rev-vdW-DF2, 29 differences between them of over 0.2 eV (0.87 on average) were 58% off, and 86% had the right sign. So rev-vdW-DF2 missed our pass mark (0.2 eV and 25%, with differences under 50% off and 85% right in sign). RPBE met it. Trends between faces are barely tested. No measured case had a halogen, a precursor or a large ligand, or was on Mo or a silicide.", "In all 26 whole reactions that were checked against tabulated enthalpies (of metal halides, carbonyls and RuO₄), all four methods put the way from the gaseous precursor to the film too far uphill, by a mean 1.6 to 1.9 eV a molecule (47% to 57% of the mean size). Their spread doesn't show this error, and how it's shared among the steps is unknown.", "A random 162 steps were searched again on PET-MAD alone, about three times as hard and from another seed. In rev-vdW-DF2 its top was over 0.1 eV lower (about 14% of a typical barrier) in 24, and that much higher in 11. Only 10 of the lower ones were converged saddles that lead to the products, and those were at most 0.5 eV lower.", "As a test of the program alone, VASP made r²SCAN+rVV10 single points on the same structures for 1099 steps of smaller fragments without spin. Its barriers differed from our DFT code's by a mean 0.004 eV (0.6% of their mean size), and by at most 0.03."], "outcome": "The top is a saddle that was converged on DFT's forces, with a negative curvature along its mode. DFT relaxations from its two sides gave the structures before and after it. Those could stop at 0.05 eV/Å, so either may be a shelf and no true minimum.", "top_above_the_reactants_eV": {"r²SCAN+rVV10": 1.62, "optB88-vdW": 1.59, "RPBE": 1.88}, "reaction_energy_eV": {"rev-vdW-DF2": -1.05, "r²SCAN+rVV10": -1.07, "optB88-vdW": -0.91, "RPBE": -0.27, "range": "0.80 eV, 97% of their mean size (0.16 eV without RPBE)", "signs": "agree"}, "rates": {"about": "By transition-state theory, at kT/h over the highest in free energy of the top and the two sides, with no tunnelling, diffusion or count of equivalent paths. Where two fragments meet, a constant is per site, and is to be multiplied by both coverages. The adsorbate's atoms vibrate harmonically on a rigid slab, with imaginary modes and those under 50 cm⁻¹ raised to that, which understates the entropy of what is loosely bound.", "°C": [200, 300, 400], "forward": {"rev-vdW-DF2_zero_point_change_to_the_top_eV": -0.08, "rev-vdW-DF2_prefactor_over_the_top_at_300_°C_per_s": "5.1e+12", "log10_rate_constant_per_s": {"rev-vdW-DF2": [-2.9, -0.1, 1.8], "r²SCAN+rVV10": [-3.8, -0.8, 1.2], "optB88-vdW": [-3.4, -0.6, 1.5], "RPBE": [-6.5, -3.1, -0.7], "range": [3.6, 3.0, 2.5], "range_without_RPBE": [0.9, 0.7, 0.6]}}, "backward": {"rev-vdW-DF2_zero_point_change_to_the_top_eV": -0.11, "rev-vdW-DF2_prefactor_over_the_top_at_300_°C_per_s": "9.8e+13", "log10_rate_constant_per_s": {"rev-vdW-DF2": [-12.5, -7.8, -4.5], "r²SCAN+rVV10": [-13.6, -8.7, -5.2], "optB88-vdW": [-11.5, -7.0, -3.8], "RPBE": [-7.8, -3.9, -1.2], "range": [5.8, 4.8, 4.0], "range_without_RPBE": [2.1, 1.7, 1.4]}}}, "in_rev-vdW-DF2": {"apart": {"Ti(CH3NCH2)(N(CH3)2)2(Cp)*": "C to 1 Si; N to 1 Si", "Ti(N(CH3)2)2(Cp)*": "Ti to 3 Si and 1 Ti; N to 1 Si (×2)", "CH3NCH2*": "C to 1 Si and 1 Ti; N to 1 Si and 1 Ti"}, "along_the_path": {"before": {"eV_against_the_top_on_the_structures_mesh": -1.04, "parting_Ti1–C2_Å": 2.16, "bonded": "N to 1 Si and 1 Ti; N to 1 Si"}, "top": {"eV_against_the_top_on_the_structures_mesh": 0.0, "parting_Ti1–C2_Å": 2.46, "bonded": "Ti to 1 Si; C to 1 Si; N to 1 Si and 1 Ti; N to 1 Si"}, "after": {"eV_against_the_top_on_the_structures_mesh": -0.28, "parting_Ti1–C2_Å": 3.25, "bonded": "C to 1 Si; N to 1 Si and 1 Ti; N to 1 Si"}}, "at_the_top": {"bonds_to_the_slab_Å": {"Ti1–Si(s)": [3.14], "C2–Si(s)": [2.3], "N5–Si(s)": [1.87], "N5–Ti(s)": [2.33], "N23–Si(s)": [1.96]}, "own_bonds_Å": {"Ti1–C2": 2.46, "Ti1–H3": 2.08, "C2–N5": 1.45, "N5–C6": 1.48, "Ti1–N14": 1.93, "C10–N14": 1.45, "N14–C15": 1.45, "Ti1–N23": 2.18, "C19–N23": 1.48, "N23–C24": 1.49, "Ti1–C28": 2.38, "Ti1–C30": 2.35, "C28–C30": 1.42, "Ti1–C32": 2.35, "C30–C32": 1.42, "Ti1–C34": 2.41, "C32–C34": 1.42, "Ti1–C36": 2.42, "C28–C36": 1.42, "C34–C36": 1.41}, "bader_charge_e": -1.05, "bader_charges_e": {"Ti1": 1.72, "C2": -0.15, "N5": -1.38, "C6": 0.29, "C10": 0.33, "N14": -1.08, "C15": 0.34, "C19": 0.29, "N23": -1.35, "C24": 0.27, "C28": -0.14, "C30": -0.12, "C32": -0.16, "C34": -0.14, "C36": -0.14}, "work_function_eV": {"clean": 4.68, "with_it": 3.37}, "d_band_centre_of_the_bonded_atoms_when_clean_eV": 1.13, "moment_of_the_cell_μB": 0.27, "largest_move_of_a_slab_atom_Å": 0.37, "wavenumbers_cm-1": "451i 47 58 69 71 79 92 112 118 142 146 151 165 208 208 215 228 240 246 255 258 260 282 292 300 310 314 328 352 357 400 422 472 477 549 585 592 597 790 792 813 828 833 846 867 891 895 914 926 988 1001 1007 1010 1033 1050 1053 1054 1063 1087 1097 1103 1105 1119 1120 1129 1147 1189 1219 1247 1275 1359 1363 1378 1383 1393 1402 1408 1410 1417 1420 1421 1429 1431 1433 1436 1438 1444 1453 1454 2744 2854 2861 2886 2899 2904 2909 2915 2937 2983 2986 2998 3012 3013 3026 3028 3031 3085 3108 3126 3137 3147"}}, "notes": ["Whatever has over nine atoms other than H is in a wider cell than the rest. Each energy is taken against its own cell's clean slab."], "run_times": ["a search for a fragment's poses with the learned potential PET-MAD (133 atoms): 1,687 s on 16 vCPUs (AMD EPYC).", "a search for a step's saddles with the learned potential PET-MAD (133 atoms): 3,220 s on 16 vCPUs (AMD EPYC).", "rev-vdW-DF2 search for a saddle and its ends in our DFT code, with the learned potential PET-MAD choosing the steps, 2 runs (133 atoms): 375 to 3,765 s each on 16 vCPUs (AMD EPYC).", "rev-vdW-DF2 relaxation of a slab in our DFT code (96 atoms): 48 s on 16 vCPUs (AMD EPYC).", "rev-vdW-DF2 single point on a slab in our DFT code, with a search for lower electronic states, 3 runs (96 to 133 atoms): 40 to 258 s each on 16 vCPUs (AMD EPYC).", "r²SCAN+rVV10 single point on a slab in our DFT code, with a search for lower electronic states, 2 runs (96 to 133 atoms): 135 to 651 s each on 16 vCPUs (AMD EPYC, Intel Xeon).", "optB88-vdW single point on a slab in our DFT code, with a search for lower electronic states, 2 runs (96 to 133 atoms): 49 to 280 s each on 16 vCPUs (AMD EPYC, Intel Xeon).", "RPBE single point on a slab in our DFT code, with a search for lower electronic states, 2 runs (96 to 133 atoms): 27 to 100 s each on 16 vCPUs (AMD EPYC).", "searches for saddles and their ends with a learned potential, and not DFT (133 atoms): 32 s on one shared H100.", "rev-vdW-DF2 force constants of an adsorbate by finite differences in our DFT code, 7 runs (133 atoms): 1,098 to 2,413 s each on 16 vCPUs (AMD EPYC)."]}